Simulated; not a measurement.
{"material": "amorphous Hf₀.₈Si₀.₂O₁.₄₅N₀.₃₆ on monolayer MoTe₂", "family": "amorphous insulators on monolayer channels", "design": {"channel": "MoTe2", "host": "Hf", "guest": "Si", "share": 0.2, "nitrogen": 0.2}, "what": "one cell of amorphous Hf₀.₈Si₀.₂O₁.₄₅N₀.₃₆", "formula": "Hf28N12O52Si7", "method": "Quenched from the melt with the learned potential PET-MAD, which also gave the vibrations, and relaxed with its cell in r²SCAN (our DFT code). The gap with vibrations is from one snapshot, so its difference from the gap at rest is noisy. A gap is at Γ. It passes over one filled level for every 20 anions, and up to as many empty ones that are spread over fewer than ten atoms. The optical permittivity is from r²SCAN in VASP.", "check_against_measurements": {"summary": "This method failed its check, against 20 barriers for holes by photoemission on MoS₂ and WS₂ of one or more layers. A change of insulator was 1.31 eV off (root mean square), where 0.5 was allowed and predicting no change gives 1.28. The values were 1.0 eV off, and the worst, one each of TiO₂ and ZnO, 2.5 eV. Three changes of channel on silica were 0.95 eV off, against 0.57. Six conduction edges by internal photoemission were from 0.4 eV too low to 1.4 eV too high. These figures are from before hydrogen was tethered to the anions in the melt. The channel's gap, which the barrier for electrons subtracts, is unchecked, as are the density, the permittivity and the bonds.", "properties": {}}, "caveats": ["By our own rule, a cell is partly crystallised if its cations' strongest Bragg peak is over half a perfect crystal's. Glassy ones have 0.15 to 0.4 of it, and some lie between.", "The hybrid's gaps of these glasses can miss those of real films by about 2 eV either way. Silica's is 9.9 eV against a measured 8.9 (Afanas'ev and Stesmans, 2000)."], "quench_ps": 13.8, "partly_crystallised": false, "density_g_cm3": 7.077, "optical_permittivity_zz": 3.759, "gap_ev": {"r2scan": 3.645, "hse06": 4.547, "dielectric_dependent_pbe0": 5.438, "dielectric_dependent_pbe0_with_vibrations": 5.307}, "cations": {"Hf": {"anions_around": 5.786, "median_bond_angstrom": 2.091}, "Si": {"anions_around": 4.0, "median_bond_angstrom": 1.662}}, "largest_force_left_ev_angstrom": 0.025, "structure_from_learned_potential": {"lattice_angstrom": [[11.313, 0.0, 0.0], [0.0, 11.313, 0.0], [0.0, 0.0, 11.313]], "sites_fractional": [["Hf", 0.1819, 0.5555, 0.4389], ["Hf", 0.6823, 0.7766, 0.4859], ["Hf", 0.397, 0.694, 0.1018], ["Si", 0.2136, 0.0185, 0.3786], ["Hf", 0.437, 0.6303, 0.5843], ["O", 0.9891, 0.2507, 0.6282], ["O", 0.4966, 0.2892, 0.7539], ["Hf", 0.9843, 0.0677, 0.54], ["O", 0.7839, 0.3801, 0.3808], ["O", 0.3522, 0.2069, 0.9157], ["O", 0.0429, 0.5022, 0.5508], ["N", 0.972, 0.766, 0.2506], ["O", 0.2251, 0.7374, 0.1204], ["Hf", 0.5944, 0.0147, 0.3459], ["O", 0.342, 0.5427, 0.0257], ["O", 0.4453, 0.0839, 0.6908], ["O", 0.421, 0.6378, 0.7737], ["O", 0.6941, 0.3753, 0.8219], ["Si", 0.0133, 0.7399, 0.8487], ["N", 0.7286, 0.9018, 0.3626], ["Si", 0.3602, 0.2926, 0.8008], ["O", 0.1457, 0.1224, 0.4559], ["Hf", 0.859, 0.907, 0.2395], ["O", 0.4829, 0.7907, 0.9878], ["Hf", 0.1284, 0.3628, 0.6333], ["N", 0.482, 0.1095, 0.2009], ["Hf", 0.9239, 0.6283, 0.5889], ["Hf", 0.7447, 0.9966, 0.9788], ["O", 0.0891, 0.933, 0.5965], ["O", 0.9154, 0.3384, 0.8512], ["O", 0.6686, 0.9513, 0.1391], ["O", 0.1218, 0.4595, 0.7809], ["O", 0.5122, 0.8671, 0.4239], ["O", 0.139, 0.5328, 0.2514], ["N", 0.1196, 0.5257, 0.0027], ["Hf", 0.5387, 0.2858, 0.2365], ["Hf", 0.2427, 0.5666, 0.8612], ["O", 0.9657, 0.9405, 0.396], ["O", 0.5117, 0.6034, 0.1963], ["N", 0.5734, 0.7903, 0.6357], ["Hf", 0.8277, 0.3236, 0.6961], ["O", 0.7977, 0.6314, 0.4674], ["O", 0.554, 0.0063, 0.9316], ["O", 0.1955, 0.3716, 0.4532], ["Hf", 0.3489, 0.8091, 0.3718], ["Hf", 0.9709, 0.496, 0.9076], ["Hf", 0.7549, 0.3341, 0.9818], ["O", 0.857, 0.4658, 0.035], ["Hf", 0.2072, 0.8649, 0.7034], ["O", 0.83, 0.7936, 0.6199], ["N", 0.1582, 0.7276, 0.8132], ["Hf", 0.4927, 0.9604, 0.0945], ["O", 0.5454, 0.4355, 0.3501], ["O", 0.2155, 0.0064, 0.7988], ["O", 0.9601, 0.8643, 0.8029], ["O", 0.3262, 0.8046, 0.5615], ["O", 0.5835, 0.0541, 0.5204], ["Hf", 0.4629, 0.9306, 0.593], ["Hf", 0.2886, 0.2454, 0.3783], ["O", 0.439, 0.2517, 0.4568], ["N", 0.1818, 0.877, 0.3489], ["N", 0.5472, 0.4869, 0.6177], ["O", 0.2741, 0.549, 0.5911], ["O", 0.4239, 0.8413, 0.2129], ["O", 0.0591, 0.7071, 0.4686], ["Hf", 0.3779, 0.0309, 0.8534], ["Si", 0.768, 0.246, 0.426], ["Hf", 0.2269, 0.4376, 0.1239], ["O", 0.9749, 0.7072, 0.9829], ["O", 0.8854, 0.9617, 0.0758], ["N", 0.3507, 0.3209, 0.2225], ["O", 0.1752, 0.2813, 0.0717], ["O", 0.3638, 0.4302, 0.8381], ["N", 0.5754, 0.6367, 0.439], ["O", 0.6355, 0.6193, 0.8515], ["O", 0.9415, 0.6305, 0.7769], ["O", 0.8767, 0.1558, 0.4261], ["O", 0.2295, 0.1047, 0.2598], ["Hf", 0.5427, 0.48, 0.7907], ["Hf", 0.3043, 0.1691, 0.1085], ["Hf", 0.5562, 0.7676, 0.8178], ["Si", 0.0458, 0.8186, 0.372], ["N", 0.7063, 0.2703, 0.566], ["O", 0.8203, 0.4815, 0.6292], ["O", 0.6657, 0.1879, 0.3356], ["O", 0.7743, 0.1619, 0.9622], ["N", 0.3511, 0.6231, 0.3763], ["O", 0.8603, 0.0225, 0.6634], ["Hf", 0.5357, 0.2132, 0.5949], ["Hf", 0.6825, 0.4848, 0.4884], ["O", 0.3985, 0.8746, 0.765], ["Hf", 0.072, 0.6683, 0.1303], ["O", 0.734, 0.8889, 0.8238], ["Si", 0.842, 0.8944, 0.7242], ["Si", 0.4934, 0.572, 0.3332], ["O", 0.3458, 0.0123, 0.4362], ["O", 0.3296, 0.0081, 0.0291], ["O", 0.2655, 0.2701, 0.6971], ["O", 0.618, 0.3333, 0.0925]]}, "structure_after_r2scan": {"lattice_angstrom": [[11.472, 0.149, 0.265], [0.149, 11.506, 0.148], [0.265, 0.148, 11.021]], "sites_fractional": [["Hf", 0.1914, 0.5554, 0.4572], ["Hf", 0.6863, 0.7728, 0.4719], ["Hf", 0.392, 0.6946, 0.0813], ["Si", 0.214, 0.0239, 0.3934], ["Hf", 0.4426, 0.6377, 0.5827], ["O", 0.9778, 0.2431, 0.6323], ["O", 0.494, 0.2921, 0.7345], ["Hf", 0.9791, 0.0704, 0.5481], ["O", 0.7888, 0.3778, 0.3698], ["O", 0.3551, 0.2057, 0.9104], ["O", 0.0447, 0.4977, 0.5586], ["N", 0.9936, 0.7769, 0.2583], ["O", 0.2226, 0.7425, 0.096], ["Hf", 0.6095, 0.0181, 0.3288], ["O", 0.341, 0.5446, 0.0106], ["O", 0.4463, 0.0843, 0.6884], ["O", 0.4195, 0.6385, 0.7767], ["O", 0.6836, 0.3691, 0.8263], ["Si", 0.0039, 0.7334, 0.8487], ["N", 0.7425, 0.8984, 0.3495], ["Si", 0.3597, 0.291, 0.7907], ["O", 0.1399, 0.1281, 0.4675], ["Hf", 0.886, 0.9183, 0.2462], ["O", 0.4896, 0.7983, 0.9802], ["Hf", 0.1152, 0.3497, 0.6436], ["N", 0.4791, 0.1108, 0.2072], ["Hf", 0.9197, 0.6224, 0.5884], ["Hf", 0.7334, 0.9967, 0.9781], ["O", 0.0904, 0.9421, 0.6102], ["O", 0.9088, 0.3475, 0.8462], ["O", 0.6516, 0.9623, 0.1411], ["O", 0.1171, 0.451, 0.786], ["O", 0.5122, 0.8803, 0.4045], ["O", 0.1555, 0.545, 0.2587], ["N", 0.12, 0.5242, 0.0062], ["Hf", 0.5326, 0.286, 0.2445], ["Hf", 0.2403, 0.5649, 0.841], ["O", 0.9761, 0.9419, 0.4106], ["O", 0.4921, 0.5952, 0.1833], ["N", 0.57, 0.7856, 0.6224], ["Hf", 0.8162, 0.3257, 0.6975], ["O", 0.8025, 0.6307, 0.4592], ["O", 0.5478, 0.015, 0.9333], ["O", 0.209, 0.3751, 0.4718], ["Hf", 0.3553, 0.8095, 0.3726], ["Hf", 0.971, 0.4941, 0.9194], ["Hf", 0.7543, 0.3288, 0.9858], ["O", 0.8549, 0.4496, 0.0469], ["Hf", 0.2089, 0.8674, 0.7086], ["O", 0.8249, 0.7864, 0.6176], ["N", 0.1482, 0.7268, 0.8095], ["Hf", 0.4829, 0.9606, 0.0975], ["O", 0.5486, 0.4399, 0.3485], ["O", 0.2153, 0.0003, 0.8119], ["O", 0.9415, 0.854, 0.8071], ["O", 0.3322, 0.8094, 0.5643], ["O", 0.5935, 0.0449, 0.5155], ["Hf", 0.4641, 0.9349, 0.5875], ["Hf", 0.2931, 0.2421, 0.3923], ["O", 0.4516, 0.2498, 0.4474], ["N", 0.1913, 0.8842, 0.3611], ["N", 0.5561, 0.5008, 0.6153], ["O", 0.2716, 0.5664, 0.6161], ["O", 0.4118, 0.8276, 0.2014], ["O", 0.0658, 0.7078, 0.4808], ["Hf", 0.3747, 0.0302, 0.855], ["Si", 0.7731, 0.245, 0.4181], ["Hf", 0.2337, 0.4426, 0.1235], ["O", 0.9674, 0.6941, 0.9884], ["O", 0.8712, 0.9506, 0.0717], ["N", 0.3501, 0.3223, 0.2313], ["O", 0.1842, 0.2895, 0.0767], ["O", 0.3584, 0.4256, 0.8279], ["N", 0.5838, 0.6425, 0.4165], ["O", 0.6305, 0.6111, 0.8484], ["O", 0.939, 0.6254, 0.7779], ["O", 0.8806, 0.1523, 0.4161], ["O", 0.2321, 0.1106, 0.2701], ["Hf", 0.5378, 0.4777, 0.791], ["Hf", 0.3086, 0.1756, 0.1135], ["Hf", 0.5608, 0.762, 0.8109], ["Si", 0.0589, 0.8226, 0.3844], ["N", 0.7103, 0.266, 0.5629], ["O", 0.8168, 0.4792, 0.6223], ["O", 0.6724, 0.1893, 0.3301], ["O", 0.7716, 0.1582, 0.9628], ["N", 0.3593, 0.6264, 0.393], ["O", 0.8488, 0.0128, 0.6643], ["Hf", 0.5452, 0.2018, 0.5856], ["Hf", 0.6869, 0.4899, 0.4741], ["O", 0.4036, 0.8774, 0.7654], ["Hf", 0.0789, 0.6691, 0.1306], ["O", 0.7179, 0.8797, 0.8227], ["Si", 0.8309, 0.8842, 0.7227], ["Si", 0.494, 0.5735, 0.3268], ["O", 0.3397, 0.0259, 0.4568], ["O", 0.3256, 0.0153, 0.0384], ["O", 0.2611, 0.2659, 0.6955], ["O", 0.6114, 0.334, 0.0928]]}, "run_times": ["r²SCAN and HSE06 on the channel in our DFT code, 2 runs (3 to 12 atoms): 17 to 235 s each on 16 vCPUs (AMD EPYC, Intel Xeon).", "melt, quench and vibrations of the glass with PET-MAD, 6 runs (99 atoms): 924 to 2,653 s each on 4 vCPUs (AMD EPYC, Intel Xeon).", "r²SCAN relaxation of the glass in our DFT code, 6 runs (99 atoms): 152 to 981 s each on 16 vCPUs (AMD EPYC, Intel Xeon).", "levels of the glass in our DFT code, once with HSE06 and twice with dielectric-dependent PBE0, 6 runs (99 atoms): 371 to 793 s each on 16 vCPUs (AMD EPYC, Intel Xeon).", "melt and quench of the film with PET-MAD, 16 runs (153 atoms): 933 to 1,965 s each on 4 vCPUs (AMD EPYC, Intel Xeon).", "relaxation of the sheet on the film with PET-MAD and D3, 16 runs (189 atoms): 370 to 1,001 s each on 4 vCPUs (AMD EPYC, Intel Xeon).", "r²SCAN+rVV10 relaxation of the stack in our DFT code, 16 runs (189 atoms): 131 to 478 s each on 16 vCPUs (AMD EPYC, Intel Xeon)."]}